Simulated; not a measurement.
{"formula": "K3Sr2AmO6", "space_group": "C2/m", "property": "magnetic ground state among collinear orders", "method": {"name": "r²SCAN", "program": "dft", "known_error": "On compounds of Ce, Yb and the actinides in our tests, it told rightly whether a magnet has a net moment or is an antiferromagnet in 29 of 41, and gave moments to 30 of 43 that have no magnetic order."}, "notes": ["The moments are spins alone, and a site's is that within a sphere whose radius is about 0.4 of its atom's shortest bond.", "A label such as O1 counts that element's sites, in the structure's order.", "The values with spin–orbit coupling rest on a further run, with no atom moved and the spins started along c. All the others leave it out.", "Nearly all the compounds of Am from which the hull is built are copies of like elements' compounds, so a missing competing phase is likelier than usual.", "A partly filled 5f shell has several states in r²SCAN, and a calculation can end in one that is up to 0.1 eV per atom above the lowest, with another gap and another ranking of the magnetic orders. In our tests against measurement, r²SCAN bound trivalent americium too weakly, by about 0.8 eV for each Am atom, and tetravalent by 0.4. So it can make americium divalent where it really isn't.", "The moments on americium are the spins alone, without the orbital moment, which opposes the spin and is usually as large or larger. The real moments on americium, and their order, may be quite different, or they may vanish.", "r²SCAN puts the filled 5f levels of americium too high and the empty ones too low, so the real gap may be much wider than r²SCAN's, as it was by 1.5 to 2 eV in our tests of three dioxides.", "With spin–orbit coupling a gap in r²SCAN is usually too narrow, so it needn't be nearer the real one than the gap without."], "caution": "Some of these results are doubtful; see the notes after them.", "values": {"magnetic_order": "ferromagnetic", "kind_of_order_is_decided_in_this_method": false, "net_moment_μB_per_formula_unit": 4.0, "magnetisation_T": 0.22, "site_moments_μB": {"Am": 4.08, "O1": -0.1, "O2": -0.1}, "with_spin_orbit": {"sizes_of_spin_moments_μB": {"Am": 3.86}, "net_spin_moment_μB_per_formula_unit": 3.87}, "without_it_on_the_same_k_points": {"sizes_of_spin_moments_μB": {"Am": 4.08}, "net_spin_moment_μB_per_formula_unit": 4.0}, "list_of_orders": [{"order": "parallel spins", "energy_meV_per_magnetic_atom": 0}, {"order": "spins opposed in none of the Am–Am pairs at 6.25 Å, all at 6.52 Å and all at 7.44 Å", "energy_meV_per_magnetic_atom": 0.0}, {"order": "spins opposed in 2/3 of the Am–Am pairs at 6.25 Å, none at 6.52 Å and all at 7.44 Å", "energy_meV_per_magnetic_atom": 0.4}, {"order": "spins opposed in 2/3 of the Am–Am pairs at 6.25 Å, all at 6.52 Å and all at 7.44 Å", "energy_meV_per_magnetic_atom": 0.5}]}, "structure": {"cell": {"a": 6.253, "b": 10.818, "c": 6.52, "beta": 108.81}, "sites": [["K", "2a", 0, 0, 0], ["K", "4g", 0, 0.3335, 0], ["Sr", "4h", 0, 0.1667, 0.5], ["Am", "2d", 0, 0.5, 0.5], ["O", "4i", 0.2751, 0, 0.6924], ["O", "8j", 0.2103, 0.3547, 0.6944]], "relaxed_in": "r²SCAN", "starting_structure": "a guess, made by putting other elements into another crystal's structure, with its cell estimated from like compounds, by learned potentials and a fit to DFT's volumes"}, "ground_state": {"method": "r²SCAN", "program": "dft", "energy_above_hull_meV_per_atom": 0}, "notes_on_the_results": {"notes": ["By their coarse meshes of k-points, the list's energies can be several meV off.", "The lowest orders that were compared lie within 1 meV per magnetic atom of each other, so in this method the crystal would order only below about 10 K, if at all, unless other pairs of spins couple more strongly.", "The magnetic order is undecided, since the lowest states are too close to rank with confidence. One of them has opposed spins and no net moment, and the values are for another.", "This is the lowest state found from six collinear starts. The list's distances and energies, per Am, are from rougher runs with fewer k-points, on the structure relaxed from parallel spins. With the full k-points, and relaxed only where that promised a gain, the best other state lies within 0.1 meV per Am of it. The gap depends on the order: in r²SCAN and on the same k-points, another state, with opposed spins and no net moment, has a gap that is 0.08 eV wider. The list leaves out further states, from +0.5 up."]}}